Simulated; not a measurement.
{"material": "Tm on 6H-SiC(0001)", "family": "contacts to silicon carbide", "design": {"semiconductor": "6H-SiC", "face": "(0001)", "contact": "Tm"}, "name": "Tm on 6H-SiC(0001)", "semiconductor": "6H-SiC", "semiconductor_face": "(0001)", "contact": "Tm", "contact_structure": "hcp", "contact_space_group": "P6_3/mmc", "spin": "none, so any magnetic order is left out", "terminating_element": null, "segregated_element": null, "method": "Periodic cells of alternating semiconductor and contact, each with two interfaces and its own orientation of the contact, which takes the strain. The learned potential PET-MAD chose each cell's endings and arrangement. Our DFT code then relaxed all but the semiconductor's middle in r²SCAN (PAW, 480 eV). A barrier joins r²SCAN's Fermi level to the bulk's HSE06 band edges through the electrostatic potential in that middle, with spin–orbit coupling in the valence edge. It is the named face's, and the interface energy is the mean of that face's and the opposite one's. The interface energy is against the bulk semiconductor and the strained contact, whose strain energy is the learned potential's, at the chemical potentials given, which are in the middle of any range that is left free, and against the pure element for any added atoms. That with no reservoir has each cell at the potentials that favour it least, of those that the two crystals allow. A relaxation has settled once its forces are under 0.12 eV/Å and the next step promises under 0.03 eV, or once they are under 0.35 eV/Å and two steps have gained under 0.03 eV.", "check_against_measurements": {"summary": "This method failed its comparison with measurements on such contacts. Against 8 published barriers of cleanly laid or reacted contacts on bare 6H-SiC, it was 0.39 eV off (root mean square), and 0.18 eV too high on average. Seven more, on oxygen-covered 3C-SiC, were 0.71 eV too low. Over all 15, the difference between two contacts was 0.51 eV off, which is worse than the 0.41 eV of predicting none, and had the right sign in only 12 of 23 pairs that differ by 0.2 eV or more. Most compounds, and interface energies, are unchecked. The calculated gaps are 0.11 to 0.14 eV under the measured ones in Hara's thesis (Kyoto University). So these values are this method's, and aren't known to be a real contact's.", "properties": {}}, "known_limit": "Where our DFT code holds a lanthanide's 4f shell in the core, it uses pslibrary's PAW files with an added f projector. That projector was set by agreement with VASP, so a repeat in VASP isn't wholly independent.", "notes": ["on this polar face the barrier is rough, as the potential's slope in the semiconductor's middle is followed in a straight line to the face", "the 4f electrons of Tm are held in the core, as for a trivalent atom", "every interface is clean and at 0 K; the search lets the outer 3 to 4 Å of each crystal mix, which for a reactive metal can take up most or all of the contact, as that may be only 11 Å thick", "the search is short and can miss the lowest arrangement, and the barriers have no image lowering or band bending", "the k-mesh is shifted to leave out the zone's centre, so states at a band's very edge aren't sampled; a negative barrier means that the Fermi level lies in the band, and its size is rough", "VASP supplied the band edges' small steps from the k-mesh to the true extrema, and the spin–orbit shift", "the learned potential was given Y in place of Tm", "the search could add or remove outer atoms, so the element that meets the contact needn't be the one that usually ends this face"], "caution": "Some of these results are doubtful; see the notes after them.", "electron_barrier_eV": 1.12, "hole_barrier_eV": 1.78, "hse06_band_gap_eV": 2.91, "interface_energy_J_per_m2": 0.46, "interface_energy_with_no_reservoir_J_per_m2": 0.64, "values_are": "means over the cells", "cells_without_a_result": 0, "barrier_standard_error_eV": 0.27, "barrier_standard_error_is": "from the 0.27 eV by which such a contact's cells usually scatter", "chemical_potentials_against_the_elements_eV": {"Si": -0.36, "C": -0.36, "Tm": 0.0}, "cells": [{"contact_face": "(0001)", "contact_strains_percent": [-0.2, -0.2], "area_angstrom2": 32.8, "formula": "C29Si31Tm14", "electron_barrier_eV": 1.12, "hole_barrier_eV": 1.78, "interface_energy_J_per_m2": 0.46, "rough_electron_barrier_at_the_opposite_face_eV": 1.2, "k_mesh": [6, 6, 1], "largest_force_eV_per_angstrom": 0.071, "relaxation_settled": true, "thickest_mixed_layer_angstrom": 1.7, "contact_atoms": 14, "contact_atoms_over_3.6_angstrom_from_the_semiconductors": 5, "structure_from_the_learned_potential": {"lattice_angstrom": [[6.153, 0.0, 0.0], [-3.077, 5.329, 0.0], [-2.189, -0.613, 32.832]], "species": ["Tm", "Tm", "Tm", "Si", "Tm", "Tm", "Si", "C", "C", "C", "C", "Si", "Si", "Si", "Si", "C", "C", "C", "C", "Si", "Si", "Si", "Si", "C", "C", "C", "C", "Si", "Si", "Si", "Si", "C", "C", "C", "C", "Si", "Si", "Si", "Si", "C", "C", "C", "C", "Si", "Si", "Si", "Si", "C", "C", "C", "C", "Si", "Si", "Si", "Si", "C", "C", "C", "C", "Si", "Si", "Si", "Si", "C", "Si", "Tm", "Tm", "Tm", "Tm", "Tm", "Tm", "Tm", "Tm", "Tm"], "cartesian_positions_angstrom": [[2.474, 2.25, -13.409], [-0.728, 3.983, -13.501], [5.534, 0.491, -12.418], [0.768, 3.025, -11.269], [2.948, 0.181, -9.925], [3.109, 3.619, -9.653], [-0.189, 1.469, -9.758], [1.536, 4.453, -7.906], [3.069, 1.778, -7.917], [-1.516, 4.453, -7.903], [-0.015, 1.76, -7.879], [1.519, 2.659, -7.277], [-1.534, 2.661, -7.256], [-3.074, 5.329, -7.228], [0.017, 5.325, -7.192], [0.001, -0.002, -5.336], [4.613, 2.665, -5.352], [3.078, 0.003, -5.318], [1.531, 2.662, -5.36], [1.542, 4.434, -4.72], [3.073, 1.784, -4.722], [-1.54, 4.437, -4.717], [-0.002, 1.777, -4.719], [1.538, 4.441, -2.831], [3.077, 1.776, -2.831], [-1.538, 4.441, -2.831], [0.0, 1.776, -2.831], [0.0, 3.553, -2.204], [1.538, 0.888, -2.204], [3.077, 3.553, -2.204], [4.615, 0.888, -2.204], [0.0, 3.553, -0.317], [1.538, 0.888, -0.317], [3.077, 3.553, -0.317], [4.615, 0.888, -0.317], [0.0, 0.0, 0.314], [4.615, 2.664, 0.314], [3.077, 0.0, 0.314], [1.538, 2.664, 0.314], [0.0, 0.0, 2.206], [4.615, 2.664, 2.206], [3.077, 0.0, 2.206], [1.538, 2.664, 2.206], [0.0, 3.553, 2.831], [1.538, 0.888, 2.831], [3.077, 3.553, 2.831], [4.615, 0.888, 2.831], [0.003, 3.557, 4.721], [1.542, 0.88, 4.725], [3.08, 3.559, 4.732], [4.607, 0.89, 4.722], [1.539, 4.445, 5.347], [3.07, 1.783, 5.35], [-1.53, 4.434, 5.365], [0.001, 1.775, 5.32], [-0.009, 1.766, 7.172], [3.055, 1.796, 7.243], [-1.517, 4.398, 7.297], [1.537, 4.44, 7.257], [-3.057, 5.336, 7.82], [3.088, 0.03, 7.856], [1.497, 2.648, 7.874], [4.619, 2.585, 7.914], [4.737, 2.375, 9.762], [0.407, 2.39, 10.089], [1.675, 5.3, 10.37], [-1.442, 4.732, 10.26], [2.86, 2.329, 11.218], [-0.057, 2.428, 13.067], [3.276, 0.439, 13.869], [3.181, 4.32, 13.924], [1.703, 2.013, 16.238], [-1.077, 3.805, 16.62], [4.772, 0.288, 16.98]]}, "structure_relaxed_in_r2scan": {"lattice_angstrom": [[6.153, 0.0, 0.0], [-3.077, 5.329, 0.0], [-2.04, 0.283, 32.057]], "species": ["Tm", "Tm", "Tm", "Si", "Tm", "Tm", "Si", "C", "C", "C", "C", "Si", "Si", "Si", "Si", "C", "C", "C", "C", "Si", "Si", "Si", "Si", "C", "C", "C", "C", "Si", "Si", "Si", "Si", "C", "C", "C", "C", "Si", "Si", "Si", "Si", "C", "C", "C", "C", "Si", "Si", "Si", "Si", "C", "C", "C", "C", "Si", "Si", "Si", "Si", "C", "C", "C", "C", "Si", "Si", "Si", "Si", "C", "Si", "Tm", "Tm", "Tm", "Tm", "Tm", "Tm", "Tm", "Tm", "Tm"], "cartesian_positions_angstrom": [[2.296, 1.701, -13.13], [-1.042, 3.608, -13.228], [5.366, 0.186, -12.408], [0.89, 3.154, -11.23], [3.034, 0.133, -9.837], [3.121, 3.628, -9.56], [-0.155, 1.552, -9.835], [1.541, 4.471, -7.904], [3.086, 1.797, -7.924], [-1.5, 4.479, -7.912], [-0.002, 1.779, -7.906], [1.526, 2.676, -7.281], [-1.513, 2.678, -7.262], [-3.067, 5.358, -7.238], [0.026, 5.348, -7.172], [0.008, 0.01, -5.341], [4.622, 2.676, -5.354], [3.084, 0.015, -5.313], [1.537, 2.672, -5.361], [1.548, 4.443, -4.72], [3.078, 1.796, -4.722], [-1.536, 4.447, -4.717], [0.005, 1.786, -4.721], [1.538, 4.441, -2.831], [3.077, 1.776, -2.831], [-1.538, 4.441, -2.831], [0.0, 1.776, -2.831], [0.0, 3.553, -2.204], [1.538, 0.888, -2.204], [3.077, 3.553, -2.204], [4.615, 0.888, -2.204], [0.0, 3.553, -0.317], [1.538, 0.888, -0.317], [3.077, 3.553, -0.317], [4.615, 0.888, -0.317], [0.0, 0.0, 0.314], [4.615, 2.664, 0.314], [3.077, 0.0, 0.314], [1.538, 2.664, 0.314], [0.0, 0.0, 2.206], [4.615, 2.664, 2.206], [3.077, 0.0, 2.206], [1.538, 2.664, 2.206], [0.0, 3.553, 2.831], [1.538, 0.888, 2.831], [3.077, 3.553, 2.831], [4.615, 0.888, 2.831], [-0.002, 3.547, 4.718], [1.535, 0.876, 4.722], [3.078, 3.552, 4.726], [4.602, 0.882, 4.716], [1.535, 4.435, 5.342], [3.064, 1.775, 5.348], [-1.533, 4.43, 5.368], [-0.008, 1.765, 5.327], [-0.026, 1.743, 7.185], [3.049, 1.774, 7.238], [-1.52, 4.399, 7.294], [1.538, 4.415, 7.234], [-3.069, 5.301, 7.867], [3.103, 0.005, 7.883], [1.488, 2.634, 7.867], [4.602, 2.587, 7.893], [4.706, 2.416, 9.75], [0.369, 2.452, 10.119], [1.668, 5.418, 10.407], [-1.441, 4.733, 10.24], [2.806, 2.398, 11.152], [-0.001, 2.325, 13.131], [3.277, 0.384, 13.617], [3.304, 4.248, 13.76], [1.979, 2.145, 16.067], [-0.869, 4.008, 16.345], [5.044, 0.527, 16.393]]}}], "notes_on_the_results": {"notes": ["in its cell the two crystals have mixed, so the interface isn't abrupt: the barrier there is that of the mixed layer found, and not of the contact's own crystal and face, and the interface energy includes the heat of that reaction, as far as this thin cell and short search let it go", "the search could add or remove atoms at the chemical potentials given, as if from a reservoir, and the interface energy includes what that gained; had the two crystals been their only source, with pure elements left over, the same cells would give 0.64 J/m², or less if those elements reacted in turn", "the learned potential has this contact's own cell up to 4% from r²SCAN's, so its choice of cells, and the strain energy that the interface energy rests on, are less sure"]}, "run_times": ["structure search with the learned potential PET-MAD (74 atoms): 385 s on 16 vCPUs (AMD EPYC).", "r²SCAN relaxation in our DFT code (74 atoms): 118 s on 16 vCPUs (AMD EPYC).", "r²SCAN single point in our DFT code (74 atoms): 192 s on 16 vCPUs (AMD EPYC)."]}